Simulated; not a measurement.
{"formula": "SrSnO3", "space_group": "Cmcm", "property": "doping limits", "method": {"name": "r²SCAN supercells of the charged native defects, at one k-point, corrected for their size, and set against HSE06's band edges", "program": "VASP 6.6.1, with our DFT code for the band edges and the permittivity, and pydefect 0.10.1 for the correction", "known_error": "Where two crystals' limits differed by 0.75 eV or more, the one with the lower value had reached the higher measured carrier density in 26 of 26 p-type pairs, mostly against three oxides, and 36 of 47 n-type ones, and in wide gaps the limits can be too hopeful by 0.7 eV or more."}, "notes": ["The limits are from vacancies of Sr, Sn and O; interstitial Sr, Sn and O; the antisites O on Sr, O on Sn, Sr on O, Sn on O, Sn on Sr and Sr on Sn. Net charges are in brackets, with any spin. With its electrons paired, each is taken at its usual charges, or, if it has none, at growing charges of both signs, up to one that is too great for it, and beyond 4 only as far as its ions' full charges lead. Unpaired electrons are tried where one of those states has a level for them. A listed state needn't be the defect's stable one anywhere in the gap, and at a high charge may include carriers that the host traps beside it. The supercell has 50 atoms, and its images lie 9.5 Å apart. There, at one mean-value k-point, away from Γ, VASP relaxed 95 defect structures with PBEsol, and then, with r²SCAN, each defect's best at each charge that it held. A relaxation stops, often at its first step in the second functional, once it is predicted to gain under 4 meV more in the first or 8 meV in the second, and that gain is counted. One that runs out of steps may have up to 50 meV left. The size correction (after Kumagai and Oba) uses a static permittivity of 11.0 to 13.3 by axis.", "A limit is the Fermi level at which the first of these native defects costs nothing, and says nothing of whether a dopant dissolves or is shallow.", "The remaining notes are on the crystal's structure and ground state.", "The gap in r²SCAN is typically 20 to 30% too narrow, by our tests."], "caution": "Some of these results are doubtful; see the notes after them.", "values": {"host_band_gap_eV": 4.13, "p_type_limit_above_valence_band_eV": 1.07, "n_type_limit_below_conduction_band_eV": 0.12, "growth_for_these_limits": "the best for each doping"}, "structure": {"cell": {"a": 3.187, "b": 10.78, "c": 7.706}, "sites": [["Sr", "4c", 0, 0.2562, 0.25], ["Sn", "4a", 0, 0, 0], ["O", "4c", 0, 0.9337, 0.25], ["O", "8f", 0, 0.3748, 0.5489]], "relaxed_in": "r²SCAN", "starting_structure": "a calculated one from the Alexandria database"}, "ground_state": {"method": "r²SCAN", "program": "our DFT code", "energy_above_hull_meV_per_atom": 68, "magnetic_order": "none"}, "notes_on_the_results": {"notes": ["Aligned by the mean electrostatic potential, HSE06's valence-band top lies 0.84 eV below r²SCAN's, and its conduction-band bottom 0.14 eV above r²SCAN's, whose gap is 3.15 eV with the supercell's settings. These values leave out spin–orbit coupling, which hardly changes the ground state's gap. The chemical potentials are bounded by the crystal's competing phases, calculated in our DFT code with r²SCAN at 0 K, and by O₂ at 1000 K and 1 bar, with free energies from CODATA and the NIST-JANAF tables. Any lower form of its own formula is ignored. These energies put the crystal 29 meV per atom above its competing phases of other formulas, which is within the functional's error, so it is taken as level with them, which narrows the chemical potentials' range or fixes them.", "p-type limit: 1.07 eV, counted from the valence-band top into the gap. With the Fermi level there, Sn on Sr (2+) and the O vacancy (2+) cost nothing. This is with chemical potentials, counted from the elements at 0 K, of −5.37 eV for Sr, −3.55 eV for Sn and −1.10 eV for O, in equilibrium with O₂ gas at 1000 K and 1 bar, solid Sr₃Sn₂O₇ from the Materials Project and solid Sr₂Sn₃O₈ (structure by analogy). The limit depends on how stable solid Sr₂Sn₃O₈ really is, for which only a predicted structure was used.", "In that growth, with the Fermi level at the valence-band top, the formation energies, in the order in which the donors would pin it, are −2.14 eV for Sn on Sr (2+), −2.14 eV for the O vacancy (2+), −2.51 eV for Sn on Sr (3+, spin 1/2), −0.36 eV for interstitial Sn (4+), −0.27 eV for Sn on O (6+), 0.28 eV for Sn on O (5+, spin 1/2), 0.32 eV for Sn on O (4+), 0.95 eV for Sr on O (4+), 0.30 eV for Sn on Sr (+, spin 1/2), 0.62 eV for the O vacancy (+, spin 1/2), 1.90 eV for interstitial Sn (3+, spin 1/2), 2.67 eV for Sn on O (3+, spin 1/2), 3.83 eV for Sr on O (3+, spin 1/2), 3.34 eV for interstitial Sn (2+), 4.14 eV for interstitial Sr (2+), 4.95 eV for Sn on O (2+), 6.30 eV for Sr on O (2+), 4.51 eV for O on Sr (+, spin 1/2), 6.72 eV for O on Sn (+, spin 3/2) and 9.64 eV for Sr on O (+, spin 1/2). Sn on Sr (2+) has 8 O at 2.09 to 2.83 Å, where Sr had 8 O at 2.49 to 2.63 Å, and lies 0.3 Å off the site.", "n-type limit: 0.12 eV, counted from the conduction-band bottom into the gap. With the Fermi level there, the Sr vacancy (2−) costs nothing. The mean of this limit and that from DD-RSH-CAM's edge is too near zero to tell whether n-type doping is hindered. This is with chemical potentials, counted from the elements at 0 K, of −3.59 eV for Sr, 0.00 eV for Sn and −2.87 eV for O, in equilibrium with elemental Sn, solid Sr₃Sn₂O₇ from the Materials Project and solid Sr₂Sn₃O₈ (structure by analogy). The limit depends on how stable solid Sr₂Sn₃O₈ really is, for which only a predicted structure was used.", "In that growth, with the Fermi level at the conduction-band bottom, the formation energies, in the order in which the acceptors would pin it, are −0.24 eV for the Sr vacancy (2−), 1.21 eV for Sr on Sn (2−), 2.48 eV for the Sn vacancy (4−), 2.52 eV for O on Sr (4−), 3.45 eV for O on Sr (5−, spin 1/2), 3.63 eV for O on Sr (3−, spin 1/2), 6.88 eV for O on Sn (5−, spin 1/2), 4.15 eV for the Sn vacancy (3−, spin 1/2), 6.71 eV for O on Sn (4−), 10.47 eV for O on Sn (6−), 4.08 eV for O on Sr (2−), 4.12 eV for interstitial O (2−), 6.99 eV for O on Sn (3−, spin 1/2), 2.51 eV for the Sr vacancy (−, spin 1/2), 10.66 eV for Sn on O (4−), 9.46 eV for Sn on O (3−, spin 1/2), 14.20 eV for Sr on O (4−), 8.56 eV for Sn on O (2−), 8.70 eV for O on Sn (2−), 4.56 eV for interstitial O (−, spin 1/2), 4.62 eV for Sr on Sn (−, spin 1/2), 11.12 eV for Sr on O (2−), 6.24 eV for O on Sr (−, spin 1/2), 7.70 eV for Sn on O (−, spin 1/2) and 10.84 eV for O on Sn (−, spin 1/2). Where a defect costs more at a greater charge, by these energies it never takes that charge with the Fermi level in the gap. Around the Sr vacancy (2−), its 8 nearest O (at first 2.49 to 2.63 Å away) move about 0.1 Å outwards.", "HSE06 often falls short in a gap this wide. DD-RSH-CAM, a hybrid whose exact exchange follows the crystal's screening in r²SCAN, puts the band edges 5.5 eV apart, by our DFT code and without spin–orbit coupling. In oxides that is often 0.5 eV or more too wide. With its edges in place of HSE06's, the same defects would give a p-type limit of 2.07 eV and an n-type limit of 0.46 eV. In our tests on four oxides and nitrides, published n-type limits lay within about 0.2 eV of DD-RSH-CAM's, and three p-type ones between the two hybrids'.", "O on Sr (2+) and O on Sn (2+) are left out, since each doesn't hold that charge here, and takes electrons from the valence band or from distant atoms. Sr on O (−) and Sr on O (3−) are left out, since each doesn't hold that charge here, and gives electrons to the conduction band or to distant atoms. Whether a defect holds a charge was tested only in PBEsol or r²SCAN, so a state that is left out might be held with the Fermi level between r²SCAN's band edge and HSE06's. The n-type limit lies beyond r²SCAN's own band edge, so such a state could pin the Fermi level sooner. A hole or an electron in a wide orbital that is made of a band's own states is taken to move with that band's edge from r²SCAN to HSE06. The formation energies above include that change, which is 0.84 eV for O on Sr (+, spin 1/2) and 0.84 eV for Sr on Sn (−, spin 1/2).", "The remaining notes are on the crystal's structure and ground state.", "The crystal lies 68 meV per atom above another structure of this formula, a measured one (COD 9014162) in space group Pnma."]}, "run_times": {"this_property": ["Our DFT code, r²SCAN single point (10 atoms, 80 k-points): 4 s on 4 vCPUs (AMD EPYC).", "Our DFT code, HSE06 single point with band energies (10 atoms, 48 k-points, bands at 1 k-point): 31 s on 16 vCPUs (Intel Xeon).", "Our DFT code, r²SCAN single point with band energies (10 atoms, 144 k-points, bands at 4 k-points): 9 s on 4 vCPUs (Intel Xeon).", "Our DFT code, r²SCAN DFPT Γ-point phonons, permittivity and Born charges with their ground state (10 atoms, 80 k-points, further k-points of its own for the field's response): 31 s on 16 vCPUs (Intel Xeon).", "pydefect, finite-size charge corrections, 141 runs: 1 to 3 s each on 4 vCPUs (AMD EPYC), summing to 4.0 min.", "Our DFT code, r²SCAN DFPT permittivity and Born charges with their ground state (10 atoms, 80 k-points, further k-points of its own for the field's response): 11 s on 16 vCPUs (Intel Xeon).", "Our DFT code, RPA@r²SCAN dielectric matrix at one q-point with its ground state (10 atoms, 5 k-points, 1,188 empty bands, 150 eV screening cutoff): 17 s on 16 vCPUs (Intel Xeon).", "Our DFT code, DD-RSH-CAM single point (10 atoms, 48 k-points): 11 s on 16 vCPUs (AMD EPYC).", "Our DFT code, DD-RSH-CAM's screened stand-in single point with band energies (10 atoms, 48 k-points, bands at 1 k-point): 23 s on 16 vCPUs (Intel Xeon).", "Its runs, timed or not, include those on the perfect crystal, and any on an element, but not those behind its hull of competing phases."]}}